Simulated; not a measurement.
{"title": "Infrared bands before and after a step. Co-reactant's ligand exchange, on amorphous SiO₂ with 4.1 OH per nm²: first Hf(NEtMe)₄ binds at O–H and loses NEtMe as HNEtMe; then the grafted group loses NEtMe as HNEtMe to another O–H; and in this step H₂O replaces the grafted group's NEtMe with OH, releasing HNEtMe", "sort": "co-reactant's ligand exchange", "process": "Steps of this sort occur in a co-reactant's half-cycle of atomic layer deposition. These molecules and this surface are one of many combinations that were calculated for comparison, and need not be a working process.", "equation": "(O)₂Hf(NEtMe)₂* + H₂O → (O)₂Hf(NEtMe)(OH)* + HNEtMe", "notation": "A star marks what is bound to the surface. The atoms before a grafted atom count the surface's hydrogens that its ligands have taken, and it may be bonded to more. NEtMe is ethylmethylamido.", "surface": "amorphous SiO₂ with 4.1 OH per nm², carrying the product of O–H* + Hf(NEtMe)₄ → O–Hf(NEtMe)₃* + HNEtMe, and then of O–H* + O–Hf(NEtMe)₃* → (O)₂Hf(NEtMe)₂* + HNEtMe. Its Hf atom is bonded to two O of the face's own", "molecules": ["Hf(NEtMe)₄, tetrakis(ethylmethylamido)hafnium (TEMAH)", "H₂O, water", "HNEtMe, ethylmethylamine"], "series": [{"series": "on several surfaces: first Hf(NEtMe)₄ binds at X–H and loses NEtMe as HNEtMe; then the grafted group loses NEtMe as HNEtMe to another X–H; and in this step H₂O replaces the grafted group's NEtMe with OH, releasing HNEtMe", "what_changes": "the surface", "here": "amorphous SiO₂ with 4.1 OH per nm²"}, {"series": "on amorphous SiO₂ with 4.1 OH per nm²: first HfL₄ binds at O–H and loses L as HL; then the grafted group loses L as HL to another O–H; and in this step H₂O replaces the grafted group's L with OH, releasing HL", "what_changes": "the ligand L", "here": "NEtMe"}], "method": {"structures": "The slab was cut from a glass that the learned potential PET-MAD-S 1.6 quenched from the melt, and that r²SCAN+rVV10 relaxed to zero stress. Its lower part is held, and the cut bonds there are capped with H or OH. That potential chose which silanols to condense, and annealed the top, and r²SCAN+rVV10 then chose among several forms. This is one patch of 1.5 nm² of one glass, whose sites differ from each other and from other patches'. It has strained small rings, and hollows about 5 Å deep. The first exchange was kept to silanols with another Si's within 3.2 Å, so that a second is in reach. A learned potential (or in a few steps a rule) proposed the step's product, and r²SCAN+rVV10 in our DFT code relaxed it and the surface before the step. Lower forms may exist. The periodic cell is 12.05 by 12.04 Å at 91°, with about 10 Å of vacuum along z. For this record each method relaxed all but the 34 held atoms again, in that same cell, by our quasi-Newton optimiser on VASP's forces, to 0.015 eV/Å unless a doubt says otherwise.", "dft": "Plane-wave PAW DFT in VASP 6.6.1, with a cutoff of 520 eV, the Γ point alone, Gaussian smearing of 0.01 eV, a dipole correction, and no spin unless a note says so. A value is r²SCAN+rVV10's unless it names another method.", "vibrations": "Each method's force constants are from central differences of its forces, at ±0.03 Å, or ±0.015 Å for an H on C, N, O, F or another H. Only the atoms whose positions are listed move: the added and the reacting groups, some other groups whose bond to H the step stretches, shortens or turns, and some of the atoms that hold them. The others are held in place, and atoms that a translation of the slab relates share their constants.", "bands": "A band gathers nearby modes with one assignment, and gives their summed intensity and their mean wavenumber, weighted by the intensities of r²SCAN+rVV10's modes. Another method's modes, and those with every moving H replaced by D, are matched by overlap, and left out where that is poor. Modes under 300 cm⁻¹ aren't given, nor the slab's own, nor most that are dark because like groups move out of phase. A band's coupling is the kinetic energy that the held neighbours would have as free masses, as a share of its own. It's stated from 4%, where the band is less sure, and the band is left out from 8%, or from 30% for a ligand's own motion. Some that are given still lie among the slab's own phonons, and would mix with them.", "assignments": "Our code makes the assignments, by each bond's share of the potential energy and the bends' kinetic energies. Shares are rough for bends, and for bonds in a ring or a bridge, so a name with a share under half is unsure too. “On” lists a group's bonded neighbours, and a dash says nothing of a bond's order. Symmetric and antisymmetric compare a bridge's bonds to like atoms, and otherwise the like bonds of the atom that is named first. A skeletal bend changes the directions of the named atom's bonds to heavy atoms. Its share is scaled down above 1100 cm⁻¹, where such motion is mostly recoil. A group is called hydrogen-bonded if its H points towards a C, N, O or F within 2.2 Å, and weakly so within 2.6 Å. Those limits are 2.3 and 2.9 Å for a heavier chalcogen or halogen, and 1.8 and 2.05 Å for a hydride. A force constant is the Cartesian one between the bond's two atoms, along the bond, and not a valence one.", "intensities": "An intensity is the usual double-harmonic one, per mole of cells, for only the named directions of the field. The normal one is from the slope of the whole cell's dipole, so it includes the slab's screening, and is that for a field in the vacuum. That slope is found from the forces in fields of ±0.1 V/Å in PBEsol, and otherwise from the displacements. The in-plane one sums both directions, from PBEsol's Born charges by perturbation theory, with no dipole correction. These are rough on so few k-points, and what their sum misses zero by is taken off the slab's own heavy atoms. ", "anharmonicity": "“With anharmonicity” is an estimate for stretches of H, which takes each bond as a Morse oscillator whose exponent is from DFT's forces at ±0.06 Å, with one exponent for all of a carbon's H. It's rough for hydrogen-bonded groups."}, "known_errors": ["Against 27 measured bands of groups on oxides and nitrides, mostly as powders or films, r²SCAN+rVV10's wavenumbers (with anharmonicity for stretches of H, and otherwise harmonic) are a median 1.5% off, or 27 cm⁻¹, with 11 too high. 25 are within 6%, and the worst is 9% off. Of 24 differences of 20 cm⁻¹ or more between like bands, 19 have the right sign, and their median error is 60%. 2 more measured bands couldn't be matched with a calculated one. 1 hadn't finished, and couldn't turn the verdict. That missed our marks, which were a median of 2.5%, nine in ten within 6%, four signs in five, and differences to 50%.", "Intensities weren't checked on surfaces. In 21 measured bands of 8 small gases, r²SCAN+rVV10's are a median 18% off, and lie between 0.7 and 1.6 times the measured ones, which are themselves unsure by 10 to 20%.", "The former's intensities of over 10 km/mol changed by a median of under 1% (at most 87%).", "The former's intensities of over 10 km/mol changed by a median 3% (at most 25%).", "Wavenumbers are unscaled, and are for this one structure at rest, with its periodic images moving in phase. Overtones, Fermi resonances, line widths, temperature, other conformers and sites, and coupling to groups that are held are all left out."], "before_the_step": {"moving_atoms": "HfSi₄C₆H₁₉N₂O₅", "modes_given": "61 of 111", "bands": [{"assignment": "O–H stretch of OH on Si", "at": "O95", "modes": 1, "harmonic_per_cm": {"r²SCAN+rVV10": 3827, "rev-vdW-DF2": 3700, "PBEsol": 3729}, "with_anharmonicity_per_cm": 3643, "harmonic_with_D_per_cm": 2786, "bond_Å": {"r²SCAN+rVV10": 0.961, "rev-vdW-DF2": 0.972, "PBEsol": 0.971}, "force_constant_eV_per_Å2": 50.1}, {"assignment": "O–H stretch of hydrogen-bonded OH on Si", "at": "O93", "modes": 1, "harmonic_per_cm": {"r²SCAN+rVV10": 3593, "rev-vdW-DF2": 3422, "PBEsol": 3371}, "with_anharmonicity_per_cm": 3370, "harmonic_with_D_per_cm": 2621, "bond_Å": {"r²SCAN+rVV10": 0.971, "rev-vdW-DF2": 0.984, "PBEsol": 0.988}, "force_constant_eV_per_Å2": 44.7, "hydrogen_bond": "1.83 Å from H to O"}, {"assignment": "O–H stretch of hydrogen-bonded OH on Si", "at": "O97", "modes": 1, "harmonic_per_cm": {"r²SCAN+rVV10": 3482, "rev-vdW-DF2": 3343, "PBEsol": 3228}, "with_anharmonicity_per_cm": 3242, "harmonic_with_D_per_cm": 2540, "normal_intensity_km_per_mol": {"r²SCAN+rVV10": 0.5, "rev-vdW-DF2": 0.7, "PBEsol": 0.9}, "bond_Å": {"r²SCAN+rVV10": 0.977, "rev-vdW-DF2": 0.989, "PBEsol": 0.997}, "force_constant_eV_per_Å2": 42.3, "hydrogen_bond": "1.79 Å from H to O"}, {"assignment": "antisymmetric C–H stretch of CH₃ on C", "at": "C101 C113", "mixed_with": "antisymmetric C–H stretch of CH₃ on N (15%)", "modes": 3, "harmonic_per_cm": {"r²SCAN+rVV10": 3106, "rev-vdW-DF2": 3019, "PBEsol": 3038}, "range_per_cm": [3103, 3109], "with_anharmonicity_per_cm": 2979, "harmonic_with_D_per_cm": 2299, "normal_intensity_km_per_mol": {"r²SCAN+rVV10": 3.5, "rev-vdW-DF2": 6.7, "PBEsol": 6.7}, "in_plane_intensity_km_per_mol": {"PBEsol": 40}, "bond_Å": {"r²SCAN+rVV10": 1.092, "rev-vdW-DF2": 1.101, "PBEsol": 1.102}, "force_constant_eV_per_Å2": 30.1}, {"assignment": "antisymmetric C–H stretch of CH₃ on N", "at": "C104 C116", "share_percent": 77, "mixed_with": "antisymmetric C–H stretch of CH₃ on C (23%)", "modes": 2, "harmonic_per_cm": {"r²SCAN+rVV10": 3095, "rev-vdW-DF2": 3012, "PBEsol": 3026}, "range_per_cm": [3083, 3100], "by_field_per_cm": {"normal": 3100, "in_plane": 3094}, "with_anharmonicity_per_cm": 2961, "harmonic_with_D_per_cm": 2289, "normal_intensity_km_per_mol": {"r²SCAN+rVV10": 10, "rev-vdW-DF2": 5.9, "PBEsol": 2.4}, "in_plane_intensity_km_per_mol": {"PBEsol": 34}, "bond_Å": {"r²SCAN+rVV10": 1.093, "rev-vdW-DF2": 1.101, "PBEsol": 1.103}, "force_constant_eV_per_Å2": 29.8}, {"assignment": "C–H stretch of CH₃ on C", "at": "C113", "modes": 1, "harmonic_per_cm": {"r²SCAN+rVV10": 3076, "rev-vdW-DF2": 2994, "PBEsol": 2999}, "with_anharmonicity_per_cm": 2950, "harmonic_with_D_per_cm": 2270, "normal_intensity_km_per_mol": {"r²SCAN+rVV10": 0.9, "rev-vdW-DF2": 1.2, "PBEsol": 0.1}, "in_plane_intensity_km_per_mol": {"PBEsol": 4.9}, "bond_Å": {"r²SCAN+rVV10": 1.095, "rev-vdW-DF2": 1.103, "PBEsol": 1.105}, "force_constant_eV_per_Å2": 29.6}, {"assignment": "antisymmetric C–H stretch of CH₂ on C and N", "at": "C102", "share_percent": 70, "mixed_with": "symmetric C–H stretch of CH₃ on C (30%)", "modes": 1, "harmonic_per_cm": {"r²SCAN+rVV10": 3026, "rev-vdW-DF2": 2948}, "with_anharmonicity_per_cm": 2897, "harmonic_with_D_per_cm": 2242, "normal_intensity_km_per_mol": {"r²SCAN+rVV10": 10, "rev-vdW-DF2": 12}, "bond_Å": {"r²SCAN+rVV10": 1.098, "rev-vdW-DF2": 1.107, "PBEsol": 1.11}, "force_constant_eV_per_Å2": 28.2}, {"assignment": "symmetric C–H stretch of CH₃ on C", "at": "C101", "share_percent": 63, "mixed_with": "antisymmetric C–H stretch of CH₂ on C and N (25%)", "modes": 1, "harmonic_per_cm": {"r²SCAN+rVV10": 3023, "rev-vdW-DF2": 2944, "PBEsol": 2957}, "with_anharmonicity_per_cm": 2893, "harmonic_with_D_per_cm": 2171, "normal_intensity_km_per_mol": {"r²SCAN+rVV10": 6.7, "rev-vdW-DF2": 0.1, "PBEsol": 10}, "in_plane_intensity_km_per_mol": {"PBEsol": 8.7}, "bond_Å": {"r²SCAN+rVV10": 1.093, "rev-vdW-DF2": 1.101, "PBEsol": 1.103}, "force_constant_eV_per_Å2": 29.9}, {"assignment": "antisymmetric C–H stretch of CH₃ on N", "at": "C104 C116", "modes": 2, "harmonic_per_cm": {"r²SCAN+rVV10": 2988, "rev-vdW-DF2": 2899, "PBEsol": 2916}, "range_per_cm": [2980, 3013], "by_field_per_cm": {"normal": 3013, "in_plane": 2984}, "with_anharmonicity_per_cm": 2851, "harmonic_with_D_per_cm": 2213, "normal_intensity_km_per_mol": {"r²SCAN+rVV10": 7.3, "rev-vdW-DF2": 6.8, "PBEsol": 4.0}, "in_plane_intensity_km_per_mol": {"PBEsol": 44}, "bond_Å": {"r²SCAN+rVV10": 1.1, "rev-vdW-DF2": 1.109, "PBEsol": 1.11}, "force_constant_eV_per_Å2": 27.7}, {"assignment": "symmetric C–H stretch of CH₃ on C", "at": "C113", "modes": 1, "harmonic_per_cm": {"r²SCAN+rVV10": 2987, "rev-vdW-DF2": 2915, "PBEsol": 2921}, "with_anharmonicity_per_cm": 2861, "harmonic_with_D_per_cm": 2154, "normal_intensity_km_per_mol": {"r²SCAN+rVV10": 11, "rev-vdW-DF2": 9.8, "PBEsol": 6.5}, "in_plane_intensity_km_per_mol": {"PBEsol": 0.2}, "bond_Å": {"r²SCAN+rVV10": 1.099, "rev-vdW-DF2": 1.106, "PBEsol": 1.108}, "force_constant_eV_per_Å2": 28.6}, {"assignment": "symmetric C–H stretch of CH₂ on C and N", "at": "C102", "modes": 1, "harmonic_per_cm": {"r²SCAN+rVV10": 2974, "rev-vdW-DF2": 2896, "PBEsol": 2899}, "with_anharmonicity_per_cm": 2844, "harmonic_with_D_per_cm": 2163, "normal_intensity_km_per_mol": {"r²SCAN+rVV10": 7.2, "rev-vdW-DF2": 4.2, "PBEsol": 2.0}, "in_plane_intensity_km_per_mol": {"PBEsol": 42}, "bond_Å": {"r²SCAN+rVV10": 1.099, "rev-vdW-DF2": 1.108, "PBEsol": 1.11}, "force_constant_eV_per_Å2": 28.1}, {"assignment": "symmetric C–H stretch of CH₃ on N", "at": "C104 C116", "modes": 2, "harmonic_per_cm": {"r²SCAN+rVV10": 2951, "rev-vdW-DF2": 2868, "PBEsol": 2880}, "range_per_cm": [2942, 2962], "by_field_per_cm": {"normal": 2942, "in_plane": 2961}, "with_anharmonicity_per_cm": 2815, "harmonic_with_D_per_cm": 2119, "normal_intensity_km_per_mol": {"r²SCAN+rVV10": 130, "rev-vdW-DF2": 130, "PBEsol": 130}, "in_plane_intensity_km_per_mol": {"PBEsol": 89}, "bond_Å": {"r²SCAN+rVV10": 1.1, "rev-vdW-DF2": 1.109, "PBEsol": 1.11}, "force_constant_eV_per_Å2": 27.8}, {"assignment": "antisymmetric C–H stretch of CH₂ on C and N", "at": "C114", "modes": 1, "harmonic_per_cm": {"r²SCAN+rVV10": 2945, "rev-vdW-DF2": 2858, "PBEsol": 2873}, "with_anharmonicity_per_cm": 2806, "harmonic_with_D_per_cm": 2185, "normal_intensity_km_per_mol": {"r²SCAN+rVV10": 1.0, "rev-vdW-DF2": 0.2, "PBEsol": 0.9}, "in_plane_intensity_km_per_mol": {"PBEsol": 62}, "bond_Å": {"r²SCAN+rVV10": 1.103, "rev-vdW-DF2": 1.112, "PBEsol": 1.114}, "force_constant_eV_per_Å2": 26.8}, {"assignment": "symmetric C–H stretch of CH₂ on C and N", "at": "C114", "modes": 1, "harmonic_per_cm": {"r²SCAN+rVV10": 2926, "rev-vdW-DF2": 2843, "PBEsol": 2855}, "with_anharmonicity_per_cm": 2787, "harmonic_with_D_per_cm": 2126, "normal_intensity_km_per_mol": {"r²SCAN+rVV10": 42, "rev-vdW-DF2": 37, "PBEsol": 38}, "in_plane_intensity_km_per_mol": {"PBEsol": 32}, "bond_Å": {"r²SCAN+rVV10": 1.103, "rev-vdW-DF2": 1.112, "PBEsol": 1.114}, "force_constant_eV_per_Å2": 26.7}, {"assignment": "scissor of CH₂ on C and N", "at": "C114", "share_percent": 49, "mixed_with": "antisymmetric deformation of CH₃ on C (27%); antisymmetric deformation of CH₃ on N (16%)", "modes": 1, "harmonic_per_cm": {"r²SCAN+rVV10": 1506, "rev-vdW-DF2": 1460, "PBEsol": 1440}, "normal_intensity_km_per_mol": {"r²SCAN+rVV10": 0.2, "rev-vdW-DF2": 0.1, "PBEsol": 0.7}, "in_plane_intensity_km_per_mol": {"PBEsol": 1.4}}, {"assignment": "antisymmetric deformation of CH₃ on C", "at": "C101 C113", "share_percent": 53, "mixed_with": "antisymmetric deformation of CH₃ on N (27%); scissor of CH₂ on C and N (16%)", "modes": 5, "harmonic_per_cm": {"r²SCAN+rVV10": 1488, "rev-vdW-DF2": 1444, "PBEsol": 1421}, "range_per_cm": [1469, 1499], "harmonic_with_D_per_cm": 1068, "normal_intensity_km_per_mol": {"r²SCAN+rVV10": 3.4, "rev-vdW-DF2": 2.6, "PBEsol": 2.5}, "in_plane_intensity_km_per_mol": {"PBEsol": 46}}, {"assignment": "antisymmetric deformation of CH₃ on N", "at": "C104 C116", "share_percent": 56, "mixed_with": "antisymmetric deformation of CH₃ on C (22%); scissor of CH₂ on C and N (18%)", "modes": 4, "harmonic_per_cm": {"r²SCAN+rVV10": 1478, "rev-vdW-DF2": 1434, "PBEsol": 1410}, "range_per_cm": [1463, 1494], "by_field_per_cm": {"normal": 1470, "in_plane": 1481}, "harmonic_with_D_per_cm": 1063, "normal_intensity_km_per_mol": {"r²SCAN+rVV10": 6.3, "rev-vdW-DF2": 6.4, "PBEsol": 7.1}, "in_plane_intensity_km_per_mol": {"PBEsol": 29}}, {"assignment": "umbrella of CH₃ on N", "at": "C104 C116", "modes": 2, "harmonic_per_cm": {"r²SCAN+rVV10": 1438, "rev-vdW-DF2": 1398, "PBEsol": 1373}, "normal_intensity_km_per_mol": {"r²SCAN+rVV10": 1.3, "rev-vdW-DF2": 1.0, "PBEsol": 0.6}, "in_plane_intensity_km_per_mol": {"PBEsol": 8.3}}, {"assignment": "umbrella of CH₃ on C", "at": "C101 C113", "share_percent": 67, "mixed_with": "wag of CH₂ on C and N (21%)", "modes": 2, "harmonic_per_cm": {"r²SCAN+rVV10": 1389, "rev-vdW-DF2": 1354, "PBEsol": 1333}, "normal_intensity_km_per_mol": {"r²SCAN+rVV10": 6.9, "rev-vdW-DF2": 5.7, "PBEsol": 5.7}, "in_plane_intensity_km_per_mol": {"PBEsol": 65}}, {"assignment": "wag of CH₂ on C and N", "at": "C102 C114", "share_percent": 56, "mixed_with": "umbrella of CH₃ on C (28%)", "modes": 2, "harmonic_per_cm": {"r²SCAN+rVV10": 1369, "rev-vdW-DF2": 1333, "PBEsol": 1315}, "normal_intensity_km_per_mol": {"r²SCAN+rVV10": 0.3, "rev-vdW-DF2": 0.2, "PBEsol": 2.4}, "in_plane_intensity_km_per_mol": {"PBEsol": 13}}, {"assignment": "twist of CH₂ on C and N", "at": "C102", "share_percent": 54, "mixed_with": "wag of CH₂ on C and N (16%)", "modes": 1, "harmonic_per_cm": {"r²SCAN+rVV10": 1347, "rev-vdW-DF2": 1306, "PBEsol": 1289}, "normal_intensity_km_per_mol": {"r²SCAN+rVV10": 2.6, "rev-vdW-DF2": 2.9, "PBEsol": 2.3}, "in_plane_intensity_km_per_mol": {"PBEsol": 6.0}}, {"assignment": "twist of CH₂ on C and N", "at": "C114", "share_percent": 73, "mixed_with": "rock of CH₃ on C (21%)", "modes": 1, "harmonic_per_cm": {"r²SCAN+rVV10": 1286, "rev-vdW-DF2": 1247, "PBEsol": 1226}, "normal_intensity_km_per_mol": {"r²SCAN+rVV10": 0.1, "rev-vdW-DF2": 0.1, "PBEsol": 0.0}, "in_plane_intensity_km_per_mol": {"PBEsol": 1.9}}, {"assignment": "rock of CH₃ on N", "at": "C104 C116", "share_percent": 33, "mixed_with": "rock of CH₃ on C (21%)", "modes": 2, "harmonic_per_cm": {"r²SCAN+rVV10": 1236, "rev-vdW-DF2": 1199, "PBEsol": 1194}, "normal_intensity_km_per_mol": {"r²SCAN+rVV10": 31, "rev-vdW-DF2": 29, "PBEsol": 27}, "in_plane_intensity_km_per_mol": {"PBEsol": 67}}, {"assignment": "N–C stretch of CH₂ on C and N", "at": "C102", "share_percent": 28, "mixed_with": "N–C stretch of CH₃ on N (24%)", "modes": 1, "harmonic_per_cm": {"r²SCAN+rVV10": 1161, "rev-vdW-DF2": 1134, "PBEsol": 1161}, "normal_intensity_km_per_mol": {"r²SCAN+rVV10": 0.6, "rev-vdW-DF2": 2.3, "PBEsol": 0.8}, "bond_Å": {"r²SCAN+rVV10": 1.464, "rev-vdW-DF2": 1.469, "PBEsol": 1.46}, "force_constant_eV_per_Å2": 17.8}, {"assignment": "N–C stretch of CH₃ on N", "at": "C116", "share_percent": 57, "mixed_with": "N–C stretch of CH₂ on C and N (27%)", "modes": 1, "harmonic_per_cm": {"r²SCAN+rVV10": 1156, "rev-vdW-DF2": 1129, "PBEsol": 1163}, "bond_Å": {"r²SCAN+rVV10": 1.449, "rev-vdW-DF2": 1.455, "PBEsol": 1.445}, "force_constant_eV_per_Å2": 20.4}, {"assignment": "rock of CH₃ on N", "at": "C104 C116", "share_percent": 45, "mixed_with": "rock of CH₃ on C (20%)", "modes": 4, "harmonic_per_cm": {"r²SCAN+rVV10": 1140, "rev-vdW-DF2": 1104, "PBEsol": 1092}, "range_per_cm": [1103, 1161], "by_field_per_cm": {"normal": 1132, "in_plane": 1143}}, {"assignment": "bend of OH on Si", "at": "O97", "share_percent": 35, "mixed_with": "rock of CH₃ on C (16%); rock of CH₃ on N (15%)", "modes": 2, "harmonic_per_cm": {"r²SCAN+rVV10": 1082, "rev-vdW-DF2": 1058, "PBEsol": 1079}}, {"assignment": "rock of CH₃ on C", "at": "C101", "share_percent": 28, "mixed_with": "C–C stretch of CH₃ on C (25%)", "modes": 1, "harmonic_per_cm": {"r²SCAN+rVV10": 1074, "rev-vdW-DF2": 1045, "PBEsol": 1049}, "in_plane_intensity_km_per_mol": {"PBEsol": 0.1}}, {"assignment": "Si–O stretch of O on Hf and Si", "at": "O92 O99", "share_percent": 36, "mixed_with": "C–C stretch of CH₃ on C (22%)", "modes": 1, "harmonic_per_cm": {"r²SCAN+rVV10": 1065, "rev-vdW-DF2": 1038, "PBEsol": 1052}, "bond_Å": {"r²SCAN+rVV10": 1.6, "rev-vdW-DF2": 1.612, "PBEsol": 1.61}, "force_constant_eV_per_Å2": 27.6}, {"assignment": "C–C stretch of CH₃ on C", "at": "C113", "share_percent": 46, "mixed_with": "N–C stretch of CH₃ on N (16%)", "modes": 1, "harmonic_per_cm": {"r²SCAN+rVV10": 1047, "rev-vdW-DF2": 1023, "PBEsol": 1031}, "bond_Å": {"r²SCAN+rVV10": 1.519, "rev-vdW-DF2": 1.524, "PBEsol": 1.516}, "force_constant_eV_per_Å2": 19.1}, {"assignment": "antisymmetric Si–O stretch of OH on Si", "at": "O93", "share_percent": 64, "modes": 1, "harmonic_per_cm": {"r²SCAN+rVV10": 1018, "rev-vdW-DF2": 994, "PBEsol": 1011}, "bond_Å": {"r²SCAN+rVV10": 1.607, "rev-vdW-DF2": 1.618, "PBEsol": 1.609}, "force_constant_eV_per_Å2": 29.6}, {"assignment": "N–C stretch of CH₃ on N", "at": "C104", "share_percent": 29, "mixed_with": "C–C stretch of CH₃ on C (23%)", "modes": 1, "harmonic_per_cm": {"r²SCAN+rVV10": 1004, "rev-vdW-DF2": 978, "PBEsol": 992}, "bond_Å": {"r²SCAN+rVV10": 1.456, "rev-vdW-DF2": 1.46, "PBEsol": 1.449}, "force_constant_eV_per_Å2": 19.5}, {"assignment": "Si–O stretch of O on Hf and Si", "at": "O92 O99", "share_percent": 65, "mixed_with": "Si–O stretch of OH on Si (15%)", "modes": 1, "harmonic_per_cm": {"r²SCAN+rVV10": 999, "rev-vdW-DF2": 969, "PBEsol": 981}, "bond_Å": {"r²SCAN+rVV10": 1.6, "rev-vdW-DF2": 1.611, "PBEsol": 1.609}, "force_constant_eV_per_Å2": 28.1}, {"assignment": "Si–O stretch of OH on Si", "at": "O97", "share_percent": 55, "mixed_with": "Si–O stretch of O on Hf and Si (16%)", "modes": 1, "harmonic_per_cm": {"r²SCAN+rVV10": 979, "rev-vdW-DF2": 950, "PBEsol": 967}, "harmonic_with_D_per_cm": 979, "bond_Å": {"r²SCAN+rVV10": 1.603, "rev-vdW-DF2": 1.615, "PBEsol": 1.609}, "force_constant_eV_per_Å2": 30.5}, {"assignment": "bend of OH on Si", "at": "O95", "share_percent": 40, "mixed_with": "Si–O stretch of OH on Si (36%)", "modes": 1, "harmonic_per_cm": {"r²SCAN+rVV10": 920, "rev-vdW-DF2": 897, "PBEsol": 893}}, {"assignment": "C–C stretch of CH₃ on C", "at": "C101", "share_percent": 32, "mixed_with": "N–C stretch of CH₂ on C and N (26%)", "modes": 1, "harmonic_per_cm": {"r²SCAN+rVV10": 898, "rev-vdW-DF2": 872, "PBEsol": 877}, "harmonic_with_D_per_cm": 744, "normal_intensity_km_per_mol": {"r²SCAN+rVV10": 0.7, "rev-vdW-DF2": 1.4, "PBEsol": 0.8}, "bond_Å": {"r²SCAN+rVV10": 1.525, "rev-vdW-DF2": 1.53, "PBEsol": 1.522}, "force_constant_eV_per_Å2": 17.6}, {"assignment": "N–C stretch of CH₂ on C and N", "at": "C114", "share_percent": 26, "mixed_with": "rock of CH₃ on C (25%); C–C stretch of CH₃ on C (15%)", "modes": 1, "harmonic_per_cm": {"r²SCAN+rVV10": 890, "rev-vdW-DF2": 866, "PBEsol": 866}, "harmonic_with_D_per_cm": 721, "bond_Å": {"r²SCAN+rVV10": 1.456, "rev-vdW-DF2": 1.46, "PBEsol": 1.451}, "force_constant_eV_per_Å2": 18.8}, {"assignment": "bend of OH on Si", "at": "O93 O95", "share_percent": 43, "mixed_with": "Si–O stretch of OH on Si (40%); motion of the slab's own bonds (15%)", "coupling_percent": 4, "modes": 1, "harmonic_per_cm": {"r²SCAN+rVV10": 860, "rev-vdW-DF2": 840, "PBEsol": 828}}, {"assignment": "rock of CH₂ on C and N", "at": "C102", "share_percent": 47, "mixed_with": "rock of CH₃ on C (43%)", "modes": 1, "harmonic_per_cm": {"r²SCAN+rVV10": 802, "rev-vdW-DF2": 775, "PBEsol": 763}, "harmonic_with_D_per_cm": 594, "normal_intensity_km_per_mol": {"r²SCAN+rVV10": 0.3, "rev-vdW-DF2": 0.2, "PBEsol": 0.5}}, {"assignment": "Hf–N stretch of N on two C and Hf", "at": "N115", "share_percent": 35, "mixed_with": "N–C stretch of CH₃ on N (15%)", "modes": 1, "harmonic_per_cm": {"r²SCAN+rVV10": 540, "rev-vdW-DF2": 523, "PBEsol": 527}, "harmonic_with_D_per_cm": 486, "in_plane_intensity_km_per_mol": {"PBEsol": 0.7}, "bond_Å": {"r²SCAN+rVV10": 2.024, "rev-vdW-DF2": 2.035, "PBEsol": 2.027}, "force_constant_eV_per_Å2": 18.8}, {"assignment": "skeletal bend at N on two C and Hf", "at": "N103", "share_percent": 41, "mixed_with": "skeletal bend at Hf on two N and two O (29%)", "modes": 1, "harmonic_per_cm": {"r²SCAN+rVV10": 427, "rev-vdW-DF2": 410, "PBEsol": 399}, "harmonic_with_D_per_cm": 382}], "strongest_left_out_for_their_coupling": ["bend of OH on Si", "torsion of OH on Si", "Hf–O stretch of O on Hf and Si", "skeletal bend at Si on four O", "skeletal bend at CH₂ on C and N", "skeletal bend at Hf on two N and two O"]}, "after_the_step": {"moving_atoms": "HfSi₄C₃H₁₂NO₆", "modes_given": "41 of 81", "bands": [{"assignment": "O–H stretch of OH on Hf", "at": "O125", "modes": 1, "harmonic_per_cm": {"r²SCAN+rVV10": 3909, "rev-vdW-DF2": 3777, "PBEsol": 3800}, "with_anharmonicity_per_cm": 3723, "harmonic_with_D_per_cm": 2850, "bond_Å": {"r²SCAN+rVV10": 0.955, "rev-vdW-DF2": 0.966, "PBEsol": 0.966}, "force_constant_eV_per_Å2": 52.7}, {"assignment": "O–H stretch of OH on Si", "at": "O95", "modes": 1, "harmonic_per_cm": {"r²SCAN+rVV10": 3809, "rev-vdW-DF2": 3684, "PBEsol": 3709}, "with_anharmonicity_per_cm": 3626, "harmonic_with_D_per_cm": 2772, "bond_Å": {"r²SCAN+rVV10": 0.962, "rev-vdW-DF2": 0.973, "PBEsol": 0.973}, "force_constant_eV_per_Å2": 49.2}, {"assignment": "O–H stretch of hydrogen-bonded OH on Si", "at": "O93", "modes": 1, "harmonic_per_cm": {"r²SCAN+rVV10": 3505, "rev-vdW-DF2": 3343, "PBEsol": 3275}, "with_anharmonicity_per_cm": 3259, "harmonic_with_D_per_cm": 2561, "bond_Å": {"r²SCAN+rVV10": 0.974, "rev-vdW-DF2": 0.987, "PBEsol": 0.993}, "force_constant_eV_per_Å2": 43.1, "hydrogen_bond": "1.74 Å from H to O"}, {"assignment": "O–H stretch of hydrogen-bonded OH on Si", "at": "O97", "modes": 1, "harmonic_per_cm": {"r²SCAN+rVV10": 3327, "rev-vdW-DF2": 3188, "PBEsol": 3084}, "with_anharmonicity_per_cm": 3057, "harmonic_with_D_per_cm": 2427, "normal_intensity_km_per_mol": {"r²SCAN+rVV10": 0.1, "rev-vdW-DF2": 0.1, "PBEsol": 0.1}, "bond_Å": {"r²SCAN+rVV10": 0.984, "rev-vdW-DF2": 0.997, "PBEsol": 1.005}, "force_constant_eV_per_Å2": 38.5, "hydrogen_bond": "1.61 Å from H to O"}, {"assignment": "antisymmetric C–H stretch of CH₃ on C", "at": "C101", "modes": 2, "harmonic_per_cm": {"r²SCAN+rVV10": 3100, "rev-vdW-DF2": 3014, "PBEsol": 3032}, "range_per_cm": [3097, 3107], "with_anharmonicity_per_cm": 2971, "harmonic_with_D_per_cm": 2296, "normal_intensity_km_per_mol": {"r²SCAN+rVV10": 5.7, "rev-vdW-DF2": 5.3, "PBEsol": 4.9}, "in_plane_intensity_km_per_mol": {"PBEsol": 40}, "bond_Å": {"r²SCAN+rVV10": 1.093, "rev-vdW-DF2": 1.101, "PBEsol": 1.103}, "force_constant_eV_per_Å2": 30.0}, {"assignment": "antisymmetric C–H stretch of CH₃ on N", "at": "C104", "modes": 1, "harmonic_per_cm": {"r²SCAN+rVV10": 3077, "rev-vdW-DF2": 2998, "PBEsol": 3010}, "with_anharmonicity_per_cm": 2942, "harmonic_with_D_per_cm": 2278, "normal_intensity_km_per_mol": {"r²SCAN+rVV10": 0.1, "rev-vdW-DF2": 0.1, "PBEsol": 0.1}, "in_plane_intensity_km_per_mol": {"PBEsol": 17}, "bond_Å": {"r²SCAN+rVV10": 1.094, "rev-vdW-DF2": 1.102, "PBEsol": 1.104}, "force_constant_eV_per_Å2": 29.5}, {"assignment": "symmetric C–H stretch of CH₃ on C", "at": "C101", "share_percent": 59, "mixed_with": "antisymmetric C–H stretch of CH₂ on C and N (26%)", "modes": 1, "harmonic_per_cm": {"r²SCAN+rVV10": 3022, "rev-vdW-DF2": 2942, "PBEsol": 2951}, "with_anharmonicity_per_cm": 2891, "normal_intensity_km_per_mol": {"r²SCAN+rVV10": 22, "rev-vdW-DF2": 16, "PBEsol": 17}, "in_plane_intensity_km_per_mol": {"PBEsol": 7.7}, "bond_Å": {"r²SCAN+rVV10": 1.093, "rev-vdW-DF2": 1.102, "PBEsol": 1.103}, "force_constant_eV_per_Å2": 29.8}, {"assignment": "antisymmetric C–H stretch of CH₂ on C and N", "at": "C102", "share_percent": 53, "mixed_with": "antisymmetric C–H stretch of CH₃ on N (42%)", "modes": 1, "harmonic_per_cm": {"r²SCAN+rVV10": 3019, "rev-vdW-DF2": 2937, "PBEsol": 2954}, "with_anharmonicity_per_cm": 2886, "harmonic_with_D_per_cm": 2240, "normal_intensity_km_per_mol": {"r²SCAN+rVV10": 7.1, "rev-vdW-DF2": 1.5, "PBEsol": 0.4}, "in_plane_intensity_km_per_mol": {"PBEsol": 13}, "bond_Å": {"r²SCAN+rVV10": 1.099, "rev-vdW-DF2": 1.108, "PBEsol": 1.109}, "force_constant_eV_per_Å2": 28.2}, {"assignment": "antisymmetric C–H stretch of CH₃ on N", "at": "C104", "share_percent": 43, "mixed_with": "symmetric C–H stretch of CH₃ on C (38%); antisymmetric C–H stretch of CH₂ on C and N (19%)", "modes": 1, "harmonic_per_cm": {"r²SCAN+rVV10": 3016, "rev-vdW-DF2": 2927, "PBEsol": 2945}, "with_anharmonicity_per_cm": 2883, "normal_intensity_km_per_mol": {"r²SCAN+rVV10": 0.2, "rev-vdW-DF2": 8.0, "PBEsol": 5.6}, "in_plane_intensity_km_per_mol": {"PBEsol": 2.3}, "bond_Å": {"r²SCAN+rVV10": 1.098, "rev-vdW-DF2": 1.108, "PBEsol": 1.109}, "force_constant_eV_per_Å2": 28.1}, {"assignment": "symmetric C–H stretch of CH₂ on C and N", "at": "C102", "modes": 1, "harmonic_per_cm": {"r²SCAN+rVV10": 2974, "rev-vdW-DF2": 2895, "PBEsol": 2892}, "with_anharmonicity_per_cm": 2842, "harmonic_with_D_per_cm": 2162, "normal_intensity_km_per_mol": {"r²SCAN+rVV10": 12, "rev-vdW-DF2": 11, "PBEsol": 8.2}, "in_plane_intensity_km_per_mol": {"PBEsol": 67}, "bond_Å": {"r²SCAN+rVV10": 1.099, "rev-vdW-DF2": 1.108, "PBEsol": 1.11}, "force_constant_eV_per_Å2": 28.1}, {"assignment": "symmetric C–H stretch of CH₃ on N", "at": "C104", "modes": 1, "harmonic_per_cm": {"r²SCAN+rVV10": 2965, "rev-vdW-DF2": 2882, "PBEsol": 2893}, "with_anharmonicity_per_cm": 2830, "harmonic_with_D_per_cm": 2128, "normal_intensity_km_per_mol": {"r²SCAN+rVV10": 1.1, "rev-vdW-DF2": 1.5, "PBEsol": 1.6}, "in_plane_intensity_km_per_mol": {"PBEsol": 61}, "bond_Å": {"r²SCAN+rVV10": 1.098, "rev-vdW-DF2": 1.107, "PBEsol": 1.109}, "force_constant_eV_per_Å2": 28.3}, {"assignment": "umbrella of CH₃ on N", "at": "C104", "modes": 1, "harmonic_per_cm": {"r²SCAN+rVV10": 1438, "rev-vdW-DF2": 1399, "PBEsol": 1377}, "normal_intensity_km_per_mol": {"r²SCAN+rVV10": 0.1, "rev-vdW-DF2": 0.1, "PBEsol": 0.0}, "in_plane_intensity_km_per_mol": {"PBEsol": 5.5}}, {"assignment": "umbrella of CH₃ on C", "at": "C101", "modes": 1, "harmonic_per_cm": {"r²SCAN+rVV10": 1388, "rev-vdW-DF2": 1354, "PBEsol": 1331}, "normal_intensity_km_per_mol": {"r²SCAN+rVV10": 5.8, "rev-vdW-DF2": 5.5, "PBEsol": 7.0}, "in_plane_intensity_km_per_mol": {"PBEsol": 12}}, {"assignment": "wag of CH₂ on C and N", "at": "C102", "share_percent": 68, "modes": 1, "harmonic_per_cm": {"r²SCAN+rVV10": 1366, "rev-vdW-DF2": 1331, "PBEsol": 1315}, "normal_intensity_km_per_mol": {"r²SCAN+rVV10": 0.0, "rev-vdW-DF2": 0.1, "PBEsol": 0.5}, "in_plane_intensity_km_per_mol": {"PBEsol": 14}}, {"assignment": "twist of CH₂ on C and N", "at": "C102", "share_percent": 53, "mixed_with": "wag of CH₂ on C and N (18%)", "modes": 1, "harmonic_per_cm": {"r²SCAN+rVV10": 1338, "rev-vdW-DF2": 1299, "PBEsol": 1286}, "normal_intensity_km_per_mol": {"r²SCAN+rVV10": 2.3, "rev-vdW-DF2": 2.4, "PBEsol": 2.5}, "in_plane_intensity_km_per_mol": {"PBEsol": 7.4}}, {"assignment": "rock of CH₃ on N", "at": "C104", "share_percent": 29, "mixed_with": "rock of CH₃ on C (25%); rock of CH₂ on C and N (18%)", "modes": 1, "harmonic_per_cm": {"r²SCAN+rVV10": 1236, "rev-vdW-DF2": 1199, "PBEsol": 1189}, "normal_intensity_km_per_mol": {"r²SCAN+rVV10": 0.3, "rev-vdW-DF2": 0.2, "PBEsol": 0.1}, "in_plane_intensity_km_per_mol": {"PBEsol": 21}}, {"assignment": "N–C stretch of CH₂ on C and N", "at": "C102", "share_percent": 30, "mixed_with": "N–C stretch of CH₃ on N (25%)", "modes": 1, "harmonic_per_cm": {"r²SCAN+rVV10": 1159, "rev-vdW-DF2": 1131, "PBEsol": 1158}, "normal_intensity_km_per_mol": {"r²SCAN+rVV10": 0.7, "rev-vdW-DF2": 0.7, "PBEsol": 0.8}, "bond_Å": {"r²SCAN+rVV10": 1.464, "rev-vdW-DF2": 1.47, "PBEsol": 1.461}, "force_constant_eV_per_Å2": 17.8}, {"assignment": "bend of OH on Si", "at": "O95 O97", "modes": 1, "harmonic_per_cm": {"r²SCAN+rVV10": 1144, "rev-vdW-DF2": 1122, "PBEsol": 1132}, "harmonic_with_D_per_cm": 827}, {"assignment": "rock of CH₃ on N", "at": "C104", "share_percent": 66, "modes": 1, "harmonic_per_cm": {"r²SCAN+rVV10": 1131, "rev-vdW-DF2": 1093, "PBEsol": 1084}, "normal_intensity_km_per_mol": {"r²SCAN+rVV10": 0.1, "rev-vdW-DF2": 0.9, "PBEsol": 1.9}}, {"assignment": "rock of CH₃ on C", "at": "C101", "share_percent": 33, "mixed_with": "rock of CH₃ on N (25%)", "modes": 1, "harmonic_per_cm": {"r²SCAN+rVV10": 1102, "rev-vdW-DF2": 1067, "PBEsol": 1057}, "normal_intensity_km_per_mol": {"r²SCAN+rVV10": 1.9, "rev-vdW-DF2": 1.4, "PBEsol": 0.7}, "in_plane_intensity_km_per_mol": {"PBEsol": 0.4}}, {"assignment": "C–C stretch of CH₃ on C", "at": "C101", "share_percent": 21, "mixed_with": "rock of CH₃ on C (19%); N–C stretch of CH₃ on N (17%)", "modes": 1, "harmonic_per_cm": {"r²SCAN+rVV10": 1075, "rev-vdW-DF2": 1047, "PBEsol": 1051}, "bond_Å": {"r²SCAN+rVV10": 1.524, "rev-vdW-DF2": 1.529, "PBEsol": 1.522}, "force_constant_eV_per_Å2": 17.8}, {"assignment": "Si–O stretch of O on Hf and Si", "at": "O92 O99", "share_percent": 42, "modes": 1, "harmonic_per_cm": {"r²SCAN+rVV10": 1066, "rev-vdW-DF2": 1037, "PBEsol": 1046}, "harmonic_with_D_per_cm": 1061, "bond_Å": {"r²SCAN+rVV10": 1.605, "rev-vdW-DF2": 1.616, "PBEsol": 1.614}, "force_constant_eV_per_Å2": 26.8}, {"assignment": "Si–O stretch of OH on Si", "at": "O93 O97", "share_percent": 62, "mixed_with": "bend of OH on Si (16%); motion of the slab's own bonds (15%)", "modes": 1, "harmonic_per_cm": {"r²SCAN+rVV10": 1052, "rev-vdW-DF2": 1027, "PBEsol": 1036}, "normal_intensity_km_per_mol": {"r²SCAN+rVV10": 1.2, "rev-vdW-DF2": 0.7, "PBEsol": 0.5}, "in_plane_intensity_km_per_mol": {"PBEsol": 1.4}, "bond_Å": {"r²SCAN+rVV10": 1.596, "rev-vdW-DF2": 1.607, "PBEsol": 1.603}, "force_constant_eV_per_Å2": 31.4}, {"assignment": "Si–O stretch of OH on Si", "at": "O93 O97", "share_percent": 76, "modes": 1, "harmonic_per_cm": {"r²SCAN+rVV10": 1016, "rev-vdW-DF2": 990, "PBEsol": 1003}, "bond_Å": {"r²SCAN+rVV10": 1.595, "rev-vdW-DF2": 1.607, "PBEsol": 1.602}, "force_constant_eV_per_Å2": 31.6}, {"assignment": "N–C stretch of CH₃ on N", "at": "C104", "share_percent": 28, "mixed_with": "C–C stretch of CH₃ on C (20%)", "modes": 1, "harmonic_per_cm": {"r²SCAN+rVV10": 1000, "rev-vdW-DF2": 976, "PBEsol": 989}, "bond_Å": {"r²SCAN+rVV10": 1.456, "rev-vdW-DF2": 1.461, "PBEsol": 1.451}, "force_constant_eV_per_Å2": 19.5}, {"assignment": "Si–O stretch of O on Hf and Si", "at": "O92", "modes": 1, "harmonic_per_cm": {"r²SCAN+rVV10": 989, "rev-vdW-DF2": 959, "PBEsol": 970}, "harmonic_with_D_per_cm": 987, "bond_Å": {"r²SCAN+rVV10": 1.603, "rev-vdW-DF2": 1.615, "PBEsol": 1.612}, "force_constant_eV_per_Å2": 27.5}, {"assignment": "bend of OH on Si", "at": "O95 O97", "share_percent": 59, "mixed_with": "antisymmetric Si–O stretch of OH on Si (20%)", "modes": 1, "harmonic_per_cm": {"r²SCAN+rVV10": 943, "rev-vdW-DF2": 924, "PBEsol": 923}, "harmonic_with_D_per_cm": 746}, {"assignment": "Si–O stretch of OH on Si", "at": "O95", "share_percent": 67, "modes": 1, "harmonic_per_cm": {"r²SCAN+rVV10": 903, "rev-vdW-DF2": 876, "PBEsol": 874}, "harmonic_with_D_per_cm": 904, "bond_Å": {"r²SCAN+rVV10": 1.637, "rev-vdW-DF2": 1.652, "PBEsol": 1.65}, "force_constant_eV_per_Å2": 24.9}, {"assignment": "C–C stretch of CH₃ on C", "at": "C101", "share_percent": 27, "mixed_with": "N–C stretch of CH₂ on C and N (22%)", "modes": 1, "harmonic_per_cm": {"r²SCAN+rVV10": 898, "rev-vdW-DF2": 872, "PBEsol": 880}, "harmonic_with_D_per_cm": 744, "normal_intensity_km_per_mol": {"r²SCAN+rVV10": 0.1, "rev-vdW-DF2": 1.0, "PBEsol": 7.1}, "bond_Å": {"r²SCAN+rVV10": 1.524, "rev-vdW-DF2": 1.529, "PBEsol": 1.522}, "force_constant_eV_per_Å2": 17.8}, {"assignment": "bend of OH on Si", "at": "O93", "share_percent": 74, "mixed_with": "antisymmetric Si–O stretch of OH on Si (18%)", "modes": 1, "harmonic_per_cm": {"r²SCAN+rVV10": 833, "rev-vdW-DF2": 831, "PBEsol": 832}, "harmonic_with_D_per_cm": 615}, {"assignment": "rock of CH₂ on C and N", "at": "C102", "share_percent": 46, "mixed_with": "rock of CH₃ on C (44%)", "modes": 1, "harmonic_per_cm": {"r²SCAN+rVV10": 805, "rev-vdW-DF2": 779, "PBEsol": 765}, "harmonic_with_D_per_cm": 594, "normal_intensity_km_per_mol": {"r²SCAN+rVV10": 0.0, "rev-vdW-DF2": 0.0, "PBEsol": 0.1}}, {"assignment": "Hf–O stretch of OH on Hf", "at": "O125", "share_percent": 77, "coupling_percent": 8, "modes": 1, "harmonic_per_cm": {"r²SCAN+rVV10": 690, "rev-vdW-DF2": 672, "PBEsol": 684}, "harmonic_with_D_per_cm": 664, "bond_Å": {"r²SCAN+rVV10": 1.922, "rev-vdW-DF2": 1.934, "PBEsol": 1.924}, "force_constant_eV_per_Å2": 25.2}, {"assignment": "Hf–N stretch of N on two C and Hf", "at": "N103", "share_percent": 30, "coupling_percent": 7, "modes": 1, "harmonic_per_cm": {"r²SCAN+rVV10": 583, "rev-vdW-DF2": 565, "PBEsol": 568}, "harmonic_with_D_per_cm": 508, "normal_intensity_km_per_mol": {"r²SCAN+rVV10": 0.2, "rev-vdW-DF2": 0.6, "PBEsol": 0.0}, "bond_Å": {"r²SCAN+rVV10": 1.998, "rev-vdW-DF2": 2.007, "PBEsol": 1.996}, "force_constant_eV_per_Å2": 20.4}, {"assignment": "skeletal bend at N on two C and Hf", "at": "N103", "share_percent": 39, "mixed_with": "skeletal bend at Hf on N and three O (28%)", "modes": 1, "harmonic_per_cm": {"r²SCAN+rVV10": 445, "rev-vdW-DF2": 432, "PBEsol": 421}, "harmonic_with_D_per_cm": 398, "normal_intensity_km_per_mol": {"r²SCAN+rVV10": 0.0, "rev-vdW-DF2": 2.3, "PBEsol": 3.4}}, {"assignment": "torsion of CH₃ on C", "at": "C101", "share_percent": 28, "mixed_with": "Hf–N stretch of N on two C and Hf (23%)", "modes": 1, "harmonic_per_cm": {"r²SCAN+rVV10": 302, "rev-vdW-DF2": 293, "PBEsol": 286}, "normal_intensity_km_per_mol": {"r²SCAN+rVV10": 0.7, "rev-vdW-DF2": 0.1, "PBEsol": 1.1}}], "strongest_left_out_for_their_coupling": ["torsion of OH on Si", "bend of OH on Hf", "skeletal bend at Si on four O", "skeletal bend at Hf on N and three O", "Hf–O stretch of O on Hf and Si"]}, "difference_spectrum": {"about": "r²SCAN+rVV10's harmonic spectrum of the moving groups alone, after the step less before, for a field along the normal, with Gaussian lines 20 cm⁻¹ wide at half height. These are its largest peaks above 960 cm⁻¹ that come from the bands given, each as the km/mol of one line of the same height. A band that only shifts makes a loss beside a gain, though one of the two can be too low or too weak to be listed. Gases aren't included. Nor are any groups that were held, whose intensities can change by as much or more, as an adsorbate screens or turns them.", "peaks": [{"per_cm": 3909, "mostly": "O–H stretch of OH on Hf"}, {"per_cm": 3828, "mostly": "O–H stretch of OH on Si"}, {"per_cm": 3807, "mostly": "O–H stretch of OH on Si"}, {"per_cm": 3506, "mostly": "O–H stretch of hydrogen-bonded OH on Si"}, {"per_cm": 2941, "loss": 130, "mostly": "symmetric C–H stretch of CH₃ on N"}, {"per_cm": 1237, "loss": 31, "mostly": "rock of CH₃ on N"}, {"per_cm": 1143, "mostly": "bend of OH on Si"}, {"per_cm": 1090, "mostly": "bend of OH on Si"}, {"per_cm": 1070, "mostly": "Si–O stretch of O on Hf and Si"}, {"per_cm": 1047, "mostly": "C–C stretch of CH₃ on C"}, {"per_cm": 1018, "mostly": "Si–O stretch of OH on Si"}, {"per_cm": 998, "mostly": "Si–O stretch of O on Hf and Si"}], "held_groups": "By PBEsol's forces in fields of ±0.1 V/Å, and with each bond as a local mode, the held bonds' stretches' summed normal intensity goes from 1 to 1 km/mol for 1 O–H."}, "notes": ["One torsion of CH₃ on C before the step is left out, for its numerical noise."], "run_times": ["r²SCAN+rVV10 relaxation in VASP, after a rough warm-up in PBEsol, 2 runs (114 to 124 atoms): 1,350 to 2,900 s each on 32 vCPUs (AMD EPYC).", "r²SCAN+rVV10 force constants and dipole derivatives by finite differences in VASP, after a rough warm-up in PBEsol, 25 runs (114 to 124 atoms): 1,234 to 5,804 s each on 32 vCPUs (AMD EPYC, Intel Xeon).", "rev-vdW-DF2 relaxation in VASP, after a rough warm-up in PBEsol, 2 runs (114 to 124 atoms): 2,181 to 2,897 s each on 16 vCPUs (AMD EPYC).", "rev-vdW-DF2 force constants and dipole derivatives by finite differences in VASP, after a rough warm-up in PBEsol, 19 runs (114 to 124 atoms): 875 to 8,020 s each on 16 vCPUs (AMD EPYC, Intel Xeon).", "PBEsol relaxation in VASP, after a rough warm-up in PBEsol, 2 runs (114 to 124 atoms): 1,189 to 1,573 s each on 16 vCPUs (AMD EPYC, Intel Xeon).", "PBEsol force constants and dipole derivatives by finite differences in VASP, after a rough warm-up in PBEsol, 19 runs (114 to 124 atoms): 481 to 5,552 s each on 16 vCPUs (AMD EPYC, Intel Xeon).", "PBEsol Born charges by perturbation theory in VASP, after a rough warm-up in PBEsol, 2 runs (114 to 124 atoms): 1,816 to 2,862 s each on 16 vCPUs (AMD EPYC).", "PBEsol forces in two fields along the normal in VASP, after a rough warm-up in PBEsol, 2 runs (114 to 124 atoms): 316 to 349 s each on 16 vCPUs (AMD EPYC)."]}